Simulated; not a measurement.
{"formula": "SrBi2O(BO3)2", "space_group": "P6_3/m", "property": "electric field gradients and quadrupole couplings", "method": {"name": "r²SCAN+rVV10", "program": "dft", "known_error": "In our tests on 74 crystals, 83 quadrupole couplings of various elements lay typically 10% from the measured ones, and within 25% four times in five, though small ones can be far off."}, "notes": ["The gradients are for atoms at rest. Vzz is the tensor's principal value of largest size. A coupling is the size of eQVzz/h, for the isotope's tabulated quadrupole moment Q (Stone, IAEA, INDC(NDS)-0833, 2021, and for Bi arXiv:2503.19488). A site's number counts its element's sites in the structure's order. The gradients are calculated with harder PAW data than usual, which can change the gradients at elements other than Bi by about a tenth.", "Spin–orbit coupling is left out, which can move the gradients at and beside Bi. In our tests it moved some heavy elements' by next to nothing, and Bi's in Bi₂Se₃ by over half.", "The remaining notes are on the crystal's structure and ground state.", "Without spin–orbit coupling, a wide gap in r²SCAN+rVV10 of an oxide of Bi is typically within about 10% of the measured edge of absorption.", "With spin–orbit coupling a gap in r²SCAN+rVV10 is usually too narrow, so it needn't be nearer the real one than the gap without."], "caution": "Some of these results are doubtful; see the notes after them.", "structure": {"cell": {"a": 9.117, "c": 12.777}, "sites": [["Sr", "6h", 0.0471, 0.3721, 0.25], ["Bi", "12i", 0.0306, 0.3438, 0.5877], ["B", "4e", 0, 0, 0.1162], ["B", "4f", "1/3", "2/3", 0.0801], ["B", "4f", "1/3", "2/3", 0.6337], ["O", "6h", 0.038, 0.6627, 0.25], ["O", "12i", 0.0295, 0.8663, 0.6153], ["O", "12i", 0.175, 0.5225, 0.0808], ["O", "12i", 0.2023, 0.699, 0.6313]], "relaxed_in": "r²SCAN+rVV10", "starting_structure": "a calculated one from the Materials Project"}, "values": {"sites": {"Sr": {"Vzz_1e21_V_per_m2": -6.05, "asymmetry": 0.48, "isotope": "87Sr", "quadrupole_coupling_size_MHz": 44.6, "highest_NQR_line_MHz": 7.29}, "Bi": {"Vzz_1e21_V_per_m2": -37.5, "asymmetry": 0.73, "Vzz_axis": "at 42° to its shortest bond (to O)", "isotope": "209Bi", "quadrupole_coupling_size_MHz": 383, "highest_NQR_line_MHz": 61.0}, "B1": {"Vzz_1e21_V_per_m2": 3.1, "asymmetry": 0.0, "isotope": "11B", "quadrupole_coupling_size_MHz": 3.04, "highest_NQR_line_MHz": 1.52}, "B2": {"Vzz_1e21_V_per_m2": 3.11, "asymmetry": 0.0, "isotope": "11B", "quadrupole_coupling_size_MHz": 3.05, "highest_NQR_line_MHz": 1.53}, "B3": {"Vzz_1e21_V_per_m2": 3.08, "asymmetry": 0.0, "isotope": "11B", "quadrupole_coupling_size_MHz": 3.02, "highest_NQR_line_MHz": 1.51}, "O1": {"Vzz_1e21_V_per_m2": 8.87, "asymmetry": 0.06, "isotope": "17O", "quadrupole_coupling_size_MHz": 5.49, "highest_NQR_line_MHz": 1.65}, "O2": {"Vzz_1e21_V_per_m2": 3.69, "asymmetry": 0.14, "isotope": "17O", "quadrupole_coupling_size_MHz": 2.29, "highest_NQR_line_MHz": 0.683}, "O3": {"Vzz_1e21_V_per_m2": 4.1, "asymmetry": 0.81, "isotope": "17O", "quadrupole_coupling_size_MHz": 2.54, "highest_NQR_line_MHz": 0.692}, "O4": {"Vzz_1e21_V_per_m2": 4.41, "asymmetry": 0.78, "isotope": "17O", "quadrupole_coupling_size_MHz": 2.73, "highest_NQR_line_MHz": 0.749}}}, "ground_state": {"method": "r²SCAN+rVV10", "program": "dft", "energy_above_hull_meV_per_atom": 0, "magnetic_order": "none"}, "notes_on_the_results": {"notes": ["By Löwdin's projections, Bi's p orbital along the axis of Vzz holds 0.59 electrons, and the two across it 0.49 each on average. These counts move charge from anions to cations, so they compare only between sites with like neighbours, and to about 0.03 electron. In our tests an imbalance of under 0.2 electron followed the gradient poorly.", "Where the asymmetry is near 1, Vzz's sign and axis say little.", "The remaining notes are on the crystal's structure and ground state.", "The ground state's band edges weren't searched for again with spin–orbit coupling, so its gap with that may be too wide."]}, "run_times": {"this_property": ["r²SCAN+rVV10 single point with electric field gradients (72 atoms, 48 k-points, 800 eV cutoff): 2.5 min on 16 vCPUs (Intel Xeon).", "r²SCAN+rVV10 single point (72 atoms, 48 k-points): 50 s on 16 vCPUs (Intel Xeon).", "Together these used 53 vCPU-minutes."]}}